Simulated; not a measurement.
{"formula": "Pd2Ag5Au2", "space_group": "P-1", "property": "Mössbauer parameters", "of": {"nucleus": "197Au"}, "method": {"name": "r²SCAN", "program": "dft", "known_error": "Those of linear gold(I) were 11 to 38% too small, and those of square-planar gold(III) up to 1.9 mm/s off, most of all where the measured one is near zero."}, "notes": ["Spin–orbit coupling is left out, which can move the gradients at and beside Au. In our tests it moved some heavy elements' by next to nothing, and Bi's in Bi₂Se₃ by over half."], "values": {"sites": {"Au": {"isomer_shift_mm_per_s": null, "quadrupole_splitting_mm_per_s": 0.36, "Vzz_1e21_V_per_m2": 3.28, "asymmetry": 0.44, "Vzz_axis": "at 48° to its shortest bond (to Pd)"}}}, "structure": {"cell": {"a": 4.973, "b": 4.976, "c": 7.584, "alpha": 109.22, "beta": 89.81, "gamma": 120}, "sites": [["Pd", "2i", 0.2232, 0.7767, 0.6673], ["Ag", "1a", 0, 0, 0], ["Ag", "2i", 0.1096, 0.8872, 0.3342], ["Ag", "2i", 0.3359, 0.6696, 1], ["Au", "2i", 0.4402, 0.5556, 0.3335]], "relaxed_in": "r²SCAN", "starting_structure": "a calculated one from the Alexandria database"}, "ground_state": {"method": "r²SCAN", "program": "dft", "energy_above_hull_meV_per_atom": 8, "magnetic_order": "none"}, "notes_on_the_results": {"notes": ["The parameters are for atoms at rest. Velocities are for the γ ray of 77.3 keV. The splitting has the sign of eQVzz, for the ground level's tabulated quadrupole moment Q of +547 mb (Stone, IAEA, INDC(NDS)-0833, 2021).", "At Au the isomer shift comes out as +0.98 mm/s.", "By Löwdin's projections in the DFT code, Au's d orbitals hold 9.78 electrons, and dxy + dx²−y² − (dxz + dyz)/2 − dz² is 0.00, with z along the axis of Vzz. These counts move charge from anions to cations, so they compare only between sites with like neighbours, and to about 0.03 electron. A positive imbalance makes Vzz more positive, but uneven p orbitals, which aren't counted, often outweigh it.", "The isomer shift is against a source in Pt, from the density at the nucleus by a straight line that is fitted to the measured shifts of 12 sites. It misses those by nearly a fifth of their range, so the shift isn't given as a value."]}, "run_times": {"this_property": ["r²SCAN single point with electric field gradients (9 atoms, 2,916 k-points): 84 s on 16 vCPUs (Intel Xeon).", "r²SCAN single point with electric field gradients on a coarser k-mesh as a check (9 atoms, 1,372 k-points): 85 s on 16 vCPUs (Intel Xeon).", "r²SCAN single point (9 atoms, 600 k-points): 29 s on 16 vCPUs (AMD EPYC).", "Together these used 53 vCPU-minutes."]}}